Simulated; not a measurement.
{"formula": "MgS", "space_group": "R3m", "property": "point defect", "of": {"defect": "O on S's site", "site": ["S", "3a", 0, 0, 0.5282]}, "method": {"name": "HSE06 supercell at one k-point, with the atoms held where r²SCAN left them after a search in PBEsol, and corrected for its size", "program": "VASP 6.6.1, with our DFT code for the band gap and the permittivities, and pydefect 0.10.1 for the correction"}, "notes": ["An electron that might trap itself beside it wasn't sought. Only the nearest neighbours are listed, so longer bonds may be left out.", "The remaining notes are on the crystal's structure and ground state.", "The gap in r²SCAN is typically 20 to 30% too narrow, by our tests."], "caution": "Some of these results are doubtful; see the notes after them.", "values": {"host_band_gap_eV": 4.53, "stable_charges": [0], "further_charges_may_be_stable": true, "transition_levels": []}, "structure": {"cell": {"a": 4.019, "c": 29.198}, "sites": [["Mg", "3a", 0, 0, 0], ["Mg", "3a", 0, 0, 0.2217], ["Mg", "3a", 0, 0, 0.4442], ["S", "3a", 0, 0, 0.084], ["S", "3a", 0, 0, 0.306], ["S", "3a", 0, 0, 0.5282]], "relaxed_in": "r²SCAN", "starting_structure": "a calculated one from the Alexandria database"}, "ground_state": {"method": "r²SCAN", "program": "our DFT code", "energy_above_hull_meV_per_atom": 26, "magnetic_order": "none"}, "notes_on_the_results": {"notes": ["Charges from +2 to −2 were calculated, in a supercell of 48 atoms whose images lie 10.6 Å apart. There, at one mean-value k-point, away from Γ, VASP relaxed 19 defect structures with PBEsol, and then, with r²SCAN, the best at each charge that the defect held. A relaxation stops, often at its first step in the second functional, once it is predicted to gain under 4 meV more in the first or 8 meV in the second, and that gain is counted. One that runs out of steps may have up to 50 meV left. The size correction (after Kumagai and Oba) uses a static permittivity of 6.2 to 6.5 by axis. Of three sites it is on the one that is lowest at a charge of 0, by 0.00 and 0.07 eV in PBEsol. Its other charges were started only there, and on another site its levels may differ.", "VASP then ran HSE06 on three of the defect's structures and on the perfect cell, with the atoms held. Those are the states that were stable in r²SCAN or might become so, and the hybrid hasn't tested any other charge. The valence-band top is the perfect cell's highest level, moved by r²SCAN's step from its k-point to the true top, and the gap of 4.5 eV is HSE06's by our DFT code.", "The study in r²SCAN has these doubts. A hole traps itself beside it by 0.30 eV, and in the perfect crystal by 0.32 eV, so the defect hardly binds it, and the energy and levels at a charge of +1 aren't counted. The hybrid ran only on its structures, so a level beside a charge of +1 isn't settled here either.", "The defect is neutral at every Fermi level, with no level found in the gap. No positive state was found to be stable in the gap (though the crossing (+1/0) lies only 0.21 eV inside the valence band). No negative state was found to be stable in the gap (though the crossing (0/−1) lies only 0.34 eV inside the conduction band).", "Counting from the valence-band top, the study from r²SCAN's energies, in the same gap, has (+1/0) at 0.30 eV. That study's energy at a charge of +1 isn't plain r²SCAN's, whose self-interaction tends to spread a carrier. The trapped hole's energy is taken from its orbital, as calculated in the same structure without that carrier. Not all of that study's levels are settled.", "At a charge of 0, it has 4 Mg at 2.08 Å, where S had 4 Mg at 2.45 Å.", "HSE06 often makes so wide a gap too narrow, by a few tenths of an eV or, in the widest, by over 2 eV, so levels may lie further from one edge or both than is given, and one just inside the true gap may be missed.", "The remaining notes are on the crystal's structure and ground state.", "The crystal lies 26 meV per atom above another structure of this formula, a measured one (COD 9008672) in space group Fm-3m."], "on_the_method": {"known_error": "This sort of defect wasn't checked systematically, but donors' levels deeper than 0.1 eV were 0.3 eV from measured ones on average, and anion vacancies' 0.5 eV."}}, "run_times": {"this_property": ["Our DFT code, r²SCAN single point (6 atoms, 100 k-points): 4 s on 4 vCPUs (AMD EPYC).", "Our DFT code, HSE06 single point with band energies (6 atoms, 49 k-points, bands at 1 k-point): 17 s on 16 vCPUs (AMD EPYC).", "Our DFT code, r²SCAN single point with band energies (6 atoms, 147 k-points, bands at 4 k-points): 5 s on 4 vCPUs (AMD EPYC).", "Our DFT code, r²SCAN DFPT Γ-point phonons, permittivity and Born charges with their ground state (6 atoms, 100 k-points, further k-points of its own for the field's response): 11 s on 16 vCPUs (AMD EPYC).", "pydefect, finite-size charge corrections, 25 runs: 2 to 4 s each on 4 vCPUs (AMD EPYC), summing to 61 s.", "Its runs, timed or not, include those on the perfect crystal, and the semilocal search for the defect's structures."]}}